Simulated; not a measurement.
{"formula": "CuO", "space_group": "P4_2/mmc", "property": "band gap and magnetic moments under pressure", "method": {"name": "r²SCAN, from cells of slightly less and more volume with the shape and atoms relaxed, at 0 K", "program": "dft", "known_error": "In our tests of r²SCAN on nine mostly stiff crystals without moments, the gap's dE/d ln V was on average 1.0 eV from the measured one and its dE/dP 7 meV per GPa, though a soft crystal's error per GPa can be many times that, and those tests say nothing of a magnet's slopes."}, "notes": ["The remaining notes are on the crystal's structure and ground state.", "r²SCAN binds monovalent Cu in oxides too weakly against divalent Cu and the metal, by about 0.1 eV for each Cu atom in our test against measurement. So it makes Cu₂O unstable against CuO and Cu, though the real one is stable.", "r²SCAN can choose the wrong magnetic order, or give one to a crystal that really has none."], "caution": "Some of these results are doubtful; see the notes after them.", "values": {"gap_slope_with_pressure_meV_per_GPa": -3.4, "gap_slope_with_log_volume_eV": 0.54, "least_direct_gap_slope_with_log_volume_eV": 0.0, "log_moment_slope_with_log_volume": 0.09, "hydrostatic_bulk_modulus_GPa": 159}, "structure": {"cell": {"a": 2.894, "c": 5.141}, "sites": [["Cu", "2c", 0, 0.5, 0], ["O", "2e", 0, 0, 0.25]], "relaxed_in": "r²SCAN", "starting_structure": "a calculated one from the Alexandria database"}, "ground_state": {"method": "r²SCAN", "program": "dft", "energy_above_hull_meV_per_atom": 9, "band_gap_eV": 0.4, "magnetic_order": "antiferromagnetic"}, "notes_on_the_results": {"notes": ["With 1% less and more volume (steps of 0.01 in ln V), and the shape and atoms relaxed, in the same magnetic order, the pressure changes by +1.62 and −1.56 GPa, which is a bulk modulus of 159 GPa. Each 1% of volume changes a by 0.44% and c by 0.11%.", "The r²SCAN gap changes by −6 meV when squeezed and by +5 meV when stretched, so dE/d ln V is 0.54 eV and dE/dP is −3.4 meV per GPa.", "The least direct gap changes by 0 meV when squeezed and by 0 meV when stretched, so its dE/d ln V is 0.00 eV and its dE/dP is 0.0 meV per GPa.", "The integral of the spin density's size, which is 0.39 μB per atom, changes by −0.09% when squeezed and by +0.08% when stretched, so d ln m/d ln V is 0.09.", "A slope of under 1 eV in the volume is within the method's error, so even its sign is unsure.", "The remaining notes are on the crystal's structure and ground state.", "The crystal's relaxation began in space group Cccm with 4 atoms in the primitive cell, and ended within 0.03 Å of the higher symmetry of space group P4_2/mmc.", "The crystal lies 9 meV per atom above another structure of this formula, one from the Materials Project in space group C2/c. That structure was calculated in its measured magnetic order, which our search of orders doesn't reach.", "Without a U, the gap in r²SCAN of a compound with moments on an open d shell can be several times too narrow."]}, "run_times": {"this_property": ["r²SCAN relaxation in a fixed cell, 6 runs (8 atoms, 480 k-points, spin-polarised, 1 step): 6 to 10 s each on 16 vCPUs (AMD EPYC), summing to 49 s.", "r²SCAN single point with band energies, 3 runs (8 atoms, 480 k-points, bands at 62 k-points, spin-polarised): 16 to 18 s each on 4 vCPUs (AMD EPYC), summing to 51 s.", "Together these used 16 vCPU-minutes."]}}